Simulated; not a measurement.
{"formula": "La3Ag2In4", "space_group": "C2/m", "property": "magnetic ground state among collinear orders", "method": {"name": "r²SCAN", "program": "dft", "known_error": "On metals with no moment on V to Ni or in an f shell in our tests, it told rightly whether a magnet has a net moment or is an antiferromagnet in 4 of 7, gave moments to 7 of 18 that have no magnetic order, and made weak magnets' moments several times too large. Its competing phases and elements may have used any of our builds. Put on one zero, their energies agreed within 0.13 meV per atom in nine of ten, but about one magnetic run in fifty ended in another state."}, "notes": ["The moments are spins alone, and a site's is that within a sphere whose radius is about 0.4 of its atom's shortest bond.", "A label such as La1 counts that element's sites, in the structure's order.", "The polarisation is averaged over about 0.1 eV."], "caution": "Some of these results are doubtful; see the notes after them.", "values": {"magnetic_order": "ferromagnetic", "kind_of_order_is_decided_in_this_method": true, "net_moment_μB_per_formula_unit": 0.8, "magnetisation_T": 0.038, "site_moments_μB": {"La1": 0.1, "La2": 0.11}, "spin_polarisation_at_fermi_level_percent": 49, "list_of_orders": [{"order": "parallel spins", "energy_meV_per_magnetic_atom": 0}, {"order": "no moments", "energy_meV_per_magnetic_atom": 5.9}]}, "structure": {"cell": {"a": 11.604, "b": 4.928, "c": 9.397, "beta": 114.39}, "sites": [["La", "2a", 0, 0, 0], ["La", "4i", 0.3257, 0, 0.3481], ["Ag", "4i", 0.4002, 0, 0.7304], ["In", "4i", 0.0298, 0, 0.3626], ["In", "4i", 0.2585, 0, 0.917]], "relaxed_in": "r²SCAN", "starting_structure": "a calculated one from the Alexandria database"}, "ground_state": {"method": "r²SCAN", "program": "dft", "energy_above_hull_meV_per_atom": 6}, "notes_on_the_results": {"notes": ["By their coarse meshes of k-points, the list's energies can be several meV off.", "DFT often gives a metal weak moments that the real one lacks, so this one's may not be real.", "This is the lowest state found from eight collinear starts. The list's distances and energies, per La, are from rougher runs with fewer k-points, on the structure relaxed from parallel spins. With the two compared states relaxed and with the full k-points, the best other state lies 6.0 meV per La higher."]}}